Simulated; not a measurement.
{"step": "Hf(CH3O)(MeCp)2(CH3)* → Hf(MeCp)2(CH3)* + CH3O*", "abbreviations": {"MeCp": "methylcyclopentadienyl, C6H7"}, "face": "HfN(100)", "about": "Part of a network of reactions for the thermal atomic layer deposition of HfN on itself. The slab was cut from the crystal at rev-vdW-DF2's lattice (a = 4.529 Å), and is 6.9 Å thick, with its lowest 50% of atoms held and Hf and N outermost. In rev-vdW-DF2 it had the lowest surface energy of 6 endings with the film's own formula, of 6 low-index faces that aren't polar, each in its smallest cell. In rev-vdW-DF2's tests of this slab with Cl, CO and an adatom, a finer k-mesh than the energies' moved an energy of adsorption by up to 0.02 eV (1.1%), a wider cell (where the site was the same) by 0.01 eV (0.6%), and more held layers by 0.07 eV (3.0%), where the percentages are of those energies' mean size. Its low work function can bring the program's warning of density in the vacuum, but 7.5 Å more vacuum moved the energies of NH₃, NH₂ and Br by at most 0.001 eV (0.1% of their binding). Vibrations are taken on a rigid slab, so by the reduced mass the stretch of a bond to one of its N, other than H's, can be a quarter or more too low.", "method": "Plane-wave PAW DFT in our DFT code. rev-vdW-DF2 made the structures and vibrations, from starts that learned potentials proposed, and r²SCAN+rVV10, optB88-vdW and RPBE are single points on those structures. optB88-vdW is close kin to rev-vdW-DF2, so their agreement shows little, and RPBE has no dispersion, so it binds large fragments too weakly. A star marks what is adsorbed. Each fragment is alone in its cell on a clean face, where a film that grows is crowded and rough. Energies are electronic, with no zero-point energy unless they say so. The slab is Hf60N60, with its lowest 60 atoms held, in a cell of 1.54 nm² by 27.5 Å, with a dipole correction. Its k-mesh is 2×2 shifted for structures and 3×3 shifted for energies, which are extrapolated from a Gaussian smearing of 0.2 eV. Each energy had a search for lower electronic states. rev-vdW-DF2's also tested for a magnet, and the other methods have spin only where it found one. Wavenumbers are with the slab held still, so by the reduced mass the stretch of a bond to one of its atoms is too low, by up to about half where that atom is much the lighter. Reactants and products are each at their lowest found, and apart, from runs that aren't among those timed here. For a metal complex that any cycle doses, a whole silane, H2, O2, O3 and N2O, that is only among the forms in which it lands from the gas. Free molecules and solids were relaxed in rev-vdW-DF2 too, in cells and meshes of their own, and each method has one cutoff for them and the slab. Atoms count as bonded within 1.22 times the sum of their covalent radii plus 0.1 Å, and hollows of different stacking aren't told apart.", "search": "The learned potential PET-MAD began 18 scans and 40 guesses with the bonds half made, and refined the lowest, which it also tried at 24 other places. Another learned potential climbed from 32 copies of the lowest tops. A second search began from a low pose of Hf(CH3O)(MeCp)2(CH3)* that DFT had relaxed. DFT tried 5 of the lowest paths, and a lower one may exist. Moves between sites and conformers are taken to be faster than the step. One calculator jumped between all these structures, which is the likely cause of any warning on its trajectory's energy.", "known_errors": ["Against 15 barriers of small molecules on Ru, Rh, Ir and NiAl, derived from measurements (three are those of functionals that match molecular beams, one of them RPBE), the mean absolute error was 0.41 eV (46% of the mean size) in rev-vdW-DF2, 0.50 (55%) in r²SCAN+rVV10, 0.35 (39%) in optB88-vdW and 0.16 (18%) in RPBE. On average rev-vdW-DF2 put the 7 from the gas 0.56 eV (77%) too low, the 5 splittings on the surface 0.29 eV (31%) too low and the 3 recombinations 0.28 eV (22%) too high. In rev-vdW-DF2, 29 differences between them of over 0.2 eV (0.87 on average) were 58% off, and 86% had the right sign. So rev-vdW-DF2 missed our pass mark (0.2 eV and 25%, with differences under 50% off and 85% right in sign). RPBE met it. Trends between faces are barely tested. No measured case had a halogen, a precursor or a large ligand, or was on Mo or a silicide.", "In all 26 whole reactions that were checked against tabulated enthalpies (of metal halides, carbonyls and RuO₄), all four methods put the way from the gaseous precursor to the film too far uphill, by a mean 1.6 to 1.9 eV a molecule (47% to 57% of the mean size). Their spread doesn't show this error, and how it's shared among the steps is unknown.", "A random 162 steps were searched again on PET-MAD alone, about three times as hard and from another seed. In rev-vdW-DF2 its top was over 0.1 eV lower (about 14% of a typical barrier) in 24, and that much higher in 11. Only 10 of the lower ones were converged saddles that lead to the products, and those were at most 0.5 eV lower.", "As a test of the program alone, VASP made r²SCAN+rVV10 single points on the same structures for 1099 steps of smaller fragments without spin. Its barriers differed from our DFT code's by a mean 0.004 eV (0.6% of their mean size), and by at most 0.03."], "outcome": "The top is a saddle that was converged on DFT's forces, with a negative curvature along its mode. DFT relaxations from its two sides gave the structures before and after it. Those could stop at 0.05 eV/Å, so either may be a shelf and no true minimum.", "top_above_the_reactants_eV": {"rev-vdW-DF2": 0.96, "r²SCAN+rVV10": 1.01, "optB88-vdW": 1.0, "RPBE": 1.1, "range": "0.14 eV, 14% of their mean size (0.05 eV without RPBE)"}, "top_above_the_free_molecule_eV": {"rev-vdW-DF2": -1.3, "r²SCAN+rVV10": -1.83, "optB88-vdW": -1.52, "RPBE": 1.39, "range": "3.22 eV, 213% of their mean size (0.53 eV without RPBE)", "signs": "differ, but only by RPBE's"}, "reaction_energy_eV": {"r²SCAN+rVV10": 0.18, "optB88-vdW": 0.26, "RPBE": 0.13, "signs": "agree"}, "rates": {"about": "By transition-state theory, at kT/h over the highest in free energy of the top and the two sides, with no tunnelling, diffusion or count of equivalent paths. Where two fragments meet, a constant is per site, and is to be multiplied by both coverages. The adsorbate's atoms vibrate harmonically on a rigid slab, with imaginary modes and those under 50 cm⁻¹ raised to that, which understates the entropy of what is loosely bound.", "°C": [200, 300, 400], "forward": {"rev-vdW-DF2_zero_point_change_to_the_top_eV": 0.04, "rev-vdW-DF2_prefactor_over_the_top_at_300_°C_per_s": "7.8e+11", "log10_rate_constant_per_s": {"rev-vdW-DF2": [1.3, 3.1, 4.4], "r²SCAN+rVV10": [0.7, 2.7, 4.0], "optB88-vdW": [0.8, 2.7, 4.1], "RPBE": [-0.1, 1.9, 3.4], "range": [1.4, 1.2, 1.0], "range_without_RPBE": [0.6, 0.4, 0.4]}}, "backward": {"rev-vdW-DF2_zero_point_change_to_the_top_eV": 0.01, "rev-vdW-DF2_prefactor_over_the_top_at_300_°C_per_s": "2.2e+11", "log10_rate_constant_per_s": {"rev-vdW-DF2": [3.5, 4.8, 5.8], "r²SCAN+rVV10": [2.4, 3.9, 5.0], "optB88-vdW": [3.4, 4.8, 5.7], "RPBE": [1.0, 2.8, 4.0], "range": [2.5, 2.0, 1.8], "range_without_RPBE": [1.1, 0.9, 0.8]}}, "from_the_gas": {"about": "Of an ideal gas that is trapped at every collision, and then either leaves or takes this step, on 15 sites a nm².", "collisions_per_site_and_s_at_10_Pa": [4100.0, 3700.0, 3500.0], "log10_chance_per_collision": {"rev-vdW-DF2": [0.0, 0.0, 0.0], "r²SCAN+rVV10": [0.0, 0.0, 0.0], "optB88-vdW": [0.0, 0.0, 0.0], "RPBE": [-23.0, -20.3, -18.4], "range": [23.0, 20.3, 18.4], "range_without_RPBE": [0.0, 0.0, 0.0]}}}, "in_rev-vdW-DF2": {"apart": {"Hf(CH3O)(MeCp)2(CH3)*": "Hf to 4 Hf and 1 N; C to 1 Hf (×3); H to 1 Hf; O to 1 Hf", "Hf(MeCp)2(CH3)*": "Hf to 4 Hf and 1 N; C to 1 Hf (×3); H to 1 Hf (×2)", "CH3O*": "O to 1 Hf"}, "along_the_path": {"before": {"eV_against_the_top_on_the_structures_mesh": -0.97, "parting_Hf1–O36_Å": 2.18, "bonded": "Hf to 4 Hf and 1 N; C to 1 Hf (×3); H to 1 Hf; O to 1 Hf"}, "top": {"eV_against_the_top_on_the_structures_mesh": 0.0, "parting_Hf1–O36_Å": 3.51, "bonded": "Hf to 4 Hf and 1 N; C to 1 Hf (×3); H to 1 Hf (×3); O to 1 Hf"}, "after": {"eV_against_the_top_on_the_structures_mesh": -0.8, "parting_Hf1–O36_Å": 5.19, "bonded": "Hf to 4 Hf and 1 N; C to 1 Hf (×3); H to 1 Hf (×3); O to 1 Hf"}}, "at_the_top": {"bonds_to_the_slab_Å": {"Hf1–N(s)": [2.3], "Hf1–Hf(s)": [3.24, 3.38, 3.43, 3.47], "C2–Hf(s)": [2.47], "H3–Hf(s)": [2.34], "C11–Hf(s)": [2.65], "H12–Hf(s)": [2.28], "C26–Hf(s)": [2.61], "H27–Hf(s)": [2.18], "O36–Hf(s)": [2.12]}, "own_bonds_Å": {"Hf1–C2": 2.35, "Hf1–C10": 2.68, "C6–C10": 1.49, "Hf1–C11": 2.61, "C10–C11": 1.43, "Hf1–C13": 2.52, "C11–C13": 1.44, "Hf1–C15": 2.48, "C13–C15": 1.41, "Hf1–C17": 2.58, "C10–C17": 1.41, "C15–C17": 1.43, "Hf1–C23": 2.75, "C19–C23": 1.5, "Hf1–C24": 2.6, "C23–C24": 1.41, "Hf1–C26": 2.5, "C24–C26": 1.44, "Hf1–C28": 2.58, "C26–C28": 1.43, "Hf1–C30": 2.69, "C23–C30": 1.43, "C28–C30": 1.41, "C32–O36": 1.39}, "bader_charge_e": -0.81, "bader_charges_e": {"Hf1": 1.84, "C2": -0.56, "C6": 0.03, "C10": -0.07, "C11": -0.32, "C13": -0.2, "C15": -0.16, "C17": -0.15, "C19": 0.04, "C23": -0.08, "C24": -0.16, "C26": -0.35, "C28": -0.13, "C30": -0.14, "C32": 0.55, "O36": -1.2}, "work_function_eV": {"clean": 2.87, "with_it": 2.43}, "d_band_centre_of_the_bonded_atoms_when_clean_eV": 1.44, "largest_move_of_a_slab_atom_Å": 0.3, "wavenumbers_cm-1": "97i 51 56 67 74 83 99 113 122 125 133 142 148 179 184 196 209 213 230 246 249 271 279 298 320 324 328 331 340 354 372 497 577 587 593 595 633 635 638 749 761 784 800 821 831 843 860 869 908 943 958 964 974 1002 1012 1014 1016 1027 1044 1060 1072 1078 1113 1143 1157 1210 1214 1223 1238 1340 1343 1356 1360 1364 1374 1387 1396 1397 1404 1415 1425 1434 1437 1438 1443 1455 1481 1490 2731 2806 2855 2857 2887 2916 2922 2924 2935 2969 2983 3001 3010 3018 3110 3123 3131 3133 3139 3188", "structure_Å": "Hf1 0.00 0.00 2.46; C2 1.01 2.12 2.45; H3 2.04 2.27 2.05; H4 0.43 3.01 2.15; H5 1.17 2.24 3.53; C6 -1.59 3.21 3.78; H7 -1.52 3.72 2.80; H8 -0.72 3.51 4.38; H9 -2.49 3.59 4.28; C10 -1.68 1.73 3.62; C11 -2.38 1.06 2.56; H12 -3.08 1.60 1.91; C13 -2.46 -0.34 2.89; H14 -3.05 -1.07 2.36; C15 -1.77 -0.52 4.12; H16 -1.68 -1.46 4.64; C17 -1.30 0.75 4.56; H18 -0.75 0.95 5.47; C19 0.39 -1.92 5.84; H20 -0.17 -1.14 6.38; H21 -0.28 -2.77 5.65; H22 1.18 -2.28 6.53; C23 1.03 -1.43 4.58; C24 1.15 -2.14 3.37; H25 0.67 -3.08 3.13; C26 2.05 -1.42 2.51; H27 2.71 -1.95 1.79; C28 2.46 -0.25 3.21; H29 3.16 0.49 2.83; C30 1.79 -0.23 4.45; H31 1.88 0.55 5.20; C32 -2.18 -3.78 2.85; H33 -2.92 -4.44 2.33; H34 -2.78 -3.01 3.38; H35 -1.69 -4.40 3.62; O36 -1.25 -3.24 1.97; Hf(s) -2.12 1.05 -0.08; Hf(s) 1.00 1.84 -0.01; Hf(s) -1.34 -2.16 0.15; Hf(s) 1.80 -1.29 -0.08; N(s) -0.18 -0.15 0.17"}}, "notes": ["Whatever has over nine atoms other than H is in a wider cell than the rest. Each energy is taken against its own cell's clean slab.", "In RPBE the reactant lies above the free molecule at this structure, so that method's rates here mean little."], "run_times": ["a search for a fragment's poses with the learned potential PET-MAD (156 atoms): 1,834 s on 16 vCPUs (AMD EPYC).", "a search for a step's saddles with the learned potential PET-MAD, 2 runs (156 atoms): 2,238 to 3,105 s each on 16 vCPUs (AMD EPYC).", "rev-vdW-DF2 search for a saddle and its ends in our DFT code, with the learned potential PET-MAD choosing the steps, 3 runs (156 atoms): 2,778 to 5,942 s each on 16 vCPUs (AMD EPYC, Intel Xeon).", "rev-vdW-DF2 relaxation of a slab in our DFT code (120 atoms): 125 s on 16 vCPUs (AMD EPYC).", "a run of our DFT code that needed more memory, 2 runs (120 to 156 atoms): 312 to 345 s each on 16 vCPUs (AMD EPYC).", "rev-vdW-DF2 single point on a slab in our DFT code, with a search for lower electronic states, 2 runs (120 to 156 atoms): 556 to 1,102 s each on 32 vCPUs (AMD EPYC, Intel Xeon).", "r²SCAN+rVV10 single point on a slab in our DFT code, with a search for lower electronic states, 2 runs (120 to 156 atoms): 602 to 994 s each on 16 vCPUs (AMD EPYC, Intel Xeon).", "optB88-vdW single point on a slab in our DFT code, with a search for lower electronic states, 2 runs (120 to 156 atoms): 323 to 757 s each on 16 vCPUs (Intel Xeon).", "RPBE single point on a slab in our DFT code, with a search for lower electronic states, 2 runs (120 to 156 atoms): 226 to 275 s each on 16 vCPUs (Intel Xeon).", "rev-vdW-DF2 single point on a slab in our DFT code, with a search for lower electronic states (120 atoms): 122 s on 16 vCPUs (AMD EPYC).", "searches for saddles and their ends with a learned potential, and not DFT (156 atoms): 23 s on one shared H100.", "rev-vdW-DF2 force constants of an adsorbate by finite differences in our DFT code, 6 runs (156 atoms): 1,509 to 3,674 s each on 16 vCPUs (AMD EPYC, Intel Xeon)."]}